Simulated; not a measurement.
{"formula": "Sr2Pd2Pt2P3", "space_group": "I-4m2", "property": "orbital make-up of the electronic states", "method": {"name": "r²SCAN, with Löwdin's projections of the states", "program": "our DFT code", "known_error": "In our tests on 61 crystals, our DFT code and VASP agreed within 0.05 eV on a centre and 1 point on a share nine times in ten, but another choice of orbitals often changes a share by 10 to 60% of itself, and typically moves a centre by 0.1 eV, or by 0.3 for an early metal's d and 0.7 for a metal's p."}, "notes": ["Our DFT code projects the states on free atoms' orbitals, made orthogonal by Löwdin's method, and our own script averages over energy, so counts and shares are approximate.", "A shell's centre is the mean energy of the middle 80% of its filled states, over all its element's atoms, and its marks are the means around their 10% and 90% points. Its count includes its share of the bonds, so a formally empty shell has one too.", "Energies are from the Fermi level, and states are counted down to −12 eV, or −17 for P 3p. A shell may have gaps between its marks, so its centre is a mean and needn't be a level. Weight in a distant band can pull a mark far out, and the centre too.", "Densities of states are of both spins, and are converged to about 5%, except beside narrow peaks and in dips. Those at the Fermi level are averaged over about 0.1 eV, so beside a steep edge they take in its tail.", "The rest of the states lies in shells that aren't named, such as most elements' outer s, or in no orbital, as between the atoms. Most metals' empty p shells aren't projected on, so their neighbours' counts and shares take in part of that weight.", "The empty d shell of Sr is projected on for the shares, and not for the counts.", "The d shell of Sr is wide enough to take in part of the neighbours' states, so its weight at the Fermi level can be too high.", "These states are calculated without spin–orbit coupling, which would split Pt 5d."], "structure": {"cell": {"a": 4.208, "c": 19.232}, "sites": [["Sr", "4e", 0, 0, 0.1289], ["Pd", "4f", 0, 0.5, 0.4994], ["Pt", "4e", 0, 0, 0.3048], ["P", "2c", 0, 0.5, 0.25], ["P", "4e", 0, 0, 0.4277]], "relaxed_in": "r²SCAN", "starting_structure": "a calculated one, made by putting other elements into a structure from the Materials Project or the Crystallography Open Database and relaxing it with the learned potential PET-OMat"}, "values": {"filled_shells": {"Pd 4d": {"electrons_per_atom": 9.3, "centre_eV": -3.15, "lower_mark_eV": -5.1, "upper_mark_eV": -1.4}, "Pt 5d": {"electrons_per_atom": 9.1, "centre_eV": -3.37, "lower_mark_eV": -5.7, "upper_mark_eV": -1.7}, "P 3p": {"electrons_per_atom": 3.9, "centre_eV": -3.98, "lower_mark_eV": -6.4, "upper_mark_eV": -0.7}}, "states_at_the_fermi_level_per_eV_per_atom": 0.33, "mean_states_per_eV_per_atom_in_ranges_from_the_fermi_level": {"−1.5 to 0 eV": 0.52, "−0.3 to 0 eV": 0.56, "0 to 0.3 eV": 0.28, "0 to 1.5 eV": 0.22}, "shares_at_the_fermi_level_percent": {"P 3p": 36, "Pd 4d": 21, "Pt 5d": 21, "Sr 4d": 13, "the rest": 9}, "states_at_the_fermi_level_per_eV_per_atom_of_its_element": {"Sr 4d": 0.19, "Pd 4d": 0.31, "Pt 5d": 0.31, "P 3p": 0.36}}, "ground_state": {"method": "r²SCAN", "program": "our DFT code", "energy_above_hull_meV_per_atom": 0, "magnetic_order": "none"}, "notes_on_the_results": {"notes": ["Within 1.5 eV of the Fermi level the density of states, per eV and atom and averaged over about 0.1 eV, is highest (0.90) at −0.95 eV. It stays above half of that from −1.33 to −0.73 eV. Within 1.5 eV of the Fermi level it is lowest (0.17) at +0.70 eV."]}, "run_times": {"this_property": ["Our DFT code, r²SCAN single point with density of states, 2 runs (9 atoms, 9×9×9 k-mesh, 16×16×16 k-mesh for the density of states): 37 to 47 s each on 16 vCPUs (AMD EPYC).", "Of these, the runs added for the analysis of the shells (methods run: r²SCAN) used 13 vCPU-minutes.", "Of these, the runs added for the analysis of the Fermi level (methods run: r²SCAN) used 9.9 vCPU-minutes.", "A calculation may also rest on runs that weren't added for it."]}}